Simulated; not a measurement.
{"formula": "TlCu2TeCl8", "space_group": "P-1", "property": "relaxed structure and formation energy", "method": {"name": "r²SCAN+rVV10", "program": "our DFT code", "known_error": "On compounds with a large volume per atom in our tests, it missed measured formation enthalpies by 0.06 eV per atom and volumes by 1.7% on average. Its competing phases and elements may have used any of our builds. Put on one zero, their energies agreed within 0.13 meV per atom in nine of ten, but about one magnetic run in fifty ended in another state."}, "notes": ["DFT took every step of the relaxation. No distortion of lower symmetry was looked for, except any that an order of spins or orbitals brings, so the crystal may be unstable against one.", "The values with spin–orbit coupling rest on a further run, with no atom moved and the spins started along c. All the others leave it out. In our tests on six compounds, our DFT code and VASP differed by 0.01 eV per atom on average in the coupling's effect on the formation energy.", "The hull is built from a list of measured and predicted phases of these elements, in the same method. Most of those were relaxed by a learned potential and then loosely by DFT, which in a few left the potential's cell as it was.", "In our tests the cohesive energies of 22 transition metals missed by 0.4 eV per atom on average, and a compound carries its elements' errors in proportion.", "Without spin–orbit coupling, which lowers free atoms of Tl, Pb, Bi and Po, the cohesive energy is too high.", "A label such as Cl1 counts that element's sites, in the structure's order.", "The formation energy is relative to hcp Tl, fcc Cu, trigonal Te and Cl₂ molecules.", "Our list of phases has no other structure of this formula, so none was compared.", "r²SCAN binds monovalent Cu in halides too weakly against divalent Cu and the metal, by 0.3 to 0.5 eV for each Cu atom in our tests against measurement. So it makes the real CuCl, CuBr and CuI unstable, and halides with less Cu too stable.", "Without a U, the gap in r²SCAN+rVV10 of a compound with moments on an open d shell can be several times too narrow.", "r²SCAN+rVV10 can choose the wrong magnetic order, or give one to a crystal that really has none."], "caution": "Some of these results are doubtful; see the notes after them.", "values": {"formation_energy_eV_per_atom": -0.81, "energy_above_hull_meV_per_atom": 63, "cohesive_energy_eV_per_atom": 2.78, "band_gap_eV": 0.2, "gap_is_direct": false, "least_direct_gap_eV": 0.24, "density_g_per_cm3": 4.13, "volume_Å3_per_atom": 24.88, "magnetic_order": "ferromagnetic", "kind_of_order_is_decided_in_this_method": false, "net_moment_μB_per_formula_unit": 1.0, "formation_energy_with_spin_orbit_eV_per_atom": -0.791, "band_gap_with_spin_orbit_eV": 0.2, "dimensions_of_bonding": 3, "is_polar": false, "nearest_neighbours_Å": {"Cu–Cl": 2.21, "Te–Cl": 2.52, "Tl–Cu": 3.2}, "neighbours": {"Tl": "2 Cu at 3.20 Å and 4 Cl (2 at 3.25 and 2 at 3.31 Å) [4 more Cl at 3.44 to 3.54 Å]", "Cu": "5 Cl (4 at 2.21 to 2.46 and 1 at 2.98 Å), 1 Cu at 3.06 Å and 1 Tl at 3.20 Å", "Te": "6 Cl (2 at 2.52, 2 at 2.58 and 2 at 2.60 Å) [TeCl₆ octahedron, angles 85 to 95°]", "Cl1": "1 Te at 2.52 Å, 1 Cu at 2.98 Å and 1 Tl at 3.31 Å", "Cl2": "1 Cu at 2.27 Å and 1 Te at 2.60 Å (Cu–Cl–Te 105°)", "Cl3": "1 Cu at 2.46 Å, 1 Te at 2.58 Å (Cu–Cl–Te 171°) and 1 Tl at 3.25 Å", "Cl4": "2 Cu at 2.21 and 2.29 Å (86° apart)"}, "lowest_mixture_of_other_formulas": [{"formula": "CuCl2", "space_group": "C2/m", "share_of_atoms": 0.5, "formation_energy_eV_per_atom": -0.804, "structure_is_from": "the Materials Project"}, {"formula": "Tl2TeCl6", "space_group": "Fm-3m", "share_of_atoms": 0.375, "formation_energy_eV_per_atom": -1.031, "structure_is_from": "the Materials Project"}, {"formula": "TeCl4", "space_group": "C2/c", "share_of_atoms": 0.083, "formation_energy_eV_per_atom": -0.803, "structure_is_from": "the Materials Project"}, {"formula": "Te3Cl2", "space_group": "P2_1/c", "share_of_atoms": 0.042, "formation_energy_eV_per_atom": -0.421, "structure_is_from": "the Materials Project"}], "energy_above_that_mixture_meV_per_atom": 63}, "structure": {"cell": {"a": 6.531, "b": 6.273, "c": 7.518, "alpha": 79.66, "beta": 92.6, "gamma": 99.76}, "sites": [["Tl", "1a", 0, 0, 0], ["Cu", "2i", 0.4198, 0.8499, 0.175], ["Te", "1g", 0, 0.5, 0.5], ["Cl", "2i", 0.1352, 0.4196, 0.2151], ["Cl", "2i", 0.248, 0.8734, 0.4246], ["Cl", "2i", 0.2883, 0.3261, 0.6886], ["Cl", "2i", 0.4242, 0.7905, 0.8949]], "relaxed_in": "r²SCAN+rVV10", "before_relaxation": {"source": "a calculated one from the Alexandria database", "space_group": "P-1", "cell": {"a": 7.095, "b": 7.465, "c": 8.381, "alpha": 93.64, "beta": 93.06, "gamma": 117.65}, "sites": [["Tl", "1a", 0, 0, 0], ["Cu", "2i", 0.499, 0.9441, 0.1736], ["Te", "1b", 0, 0, 0.5], ["Cl", "2i", 0.0763, 0.2846, 0.3261], ["Cl", "2i", 0.1626, 0.8364, 0.3022], ["Cl", "2i", 0.3725, 0.216, 0.6676], ["Cl", "2i", 0.4507, 0.7678, 0.9246]]}}, "notes_on_the_results": {"notes": ["Another state ties with parallel spins, which are shown by convention.", "Through its 4 Cl, Tl shares corners with 4 Cu and 4 Te. Through its 5 Cl, Cu shares edges with 1 Cu and 1 Te, and corners with 2 Tl and 1 Te. Through its 6 Cl, Te shares edges with 2 Cu, and corners with 4 Tl and 2 Cu.", "The crystal's strongest bonds, judged by their lengths, formed layers before its relaxation, and now form a three-dimensional network. A bond that joins them, Tl–Cl, has shortened from 5.85 to 3.31 Å.", "The magnetic order is undecided, since the lowest states are too close to rank with confidence.", "The band gap is indirect, from the zone-boundary point k = (0, 0.5, 0.5) to the zone-boundary point k = (0.5, −0.5, 0). Both edges of the gap belong to the minority spin. The least direct gap within one spin lies at a point near k = (0.5, −0.38, 0.13). Here k is in the reciprocal axes of the conventional cell.", "Spin–orbit coupling changes the gap by at most a third, and on average narrows the direct gaps by under a third of the least one, so the bands are taken not to be inverted by it."]}, "run_times": {"relaxation_and_ground_state": ["The learned potential PET-MAD, first guess at the structure, which DFT may not use (12 atoms): 23 s on 4 vCPUs (Intel Xeon).", "Our DFT code, r²SCAN+rVV10 single point, 49 runs: from 4 s (12 atoms, 75 k-points, light settings) to 60 s (48 atoms, 12 k-points, spin-polarised, light settings) on 16 vCPUs, summing to 14 min.", "Our DFT code, r²SCAN+rVV10 single point (12 atoms, 48 k-points, light settings): 16 s on 4 vCPUs (Intel Xeon).", "Our DFT code, r²SCAN+rVV10 relaxation, 17 runs: from 17 s (12 atoms, 40 k-points, spin-polarised, 2 steps) to 1.9 min (24 atoms, 160 k-points, spin-polarised, 2 steps) on 16 vCPUs (Intel Xeon), summing to 15 min.", "Our DFT code, r²SCAN+rVV10 single point with band energies, 4 runs (12 atoms, spin-polarised): from 12 s (48 k-points, bands at 17 k-points) to 47 s (144 k-points, bands at 199 k-points) on 16 vCPUs (Intel Xeon), summing to 2.1 min.", "Our DFT code, r²SCAN+rVV10+SOC single point with band energies, 2 runs (12 atoms, 48 k-points): 36 s (with a search for the band edges over many further k-points) and 46 s (bands at 17 k-points) on 16 vCPUs (Intel Xeon).", "Together these used 8.7 vCPU-hours."]}}